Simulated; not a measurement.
{"formula": "TlBa2NbO6", "space_group": "I4/m", "property": "spin–orbit splittings at the band edges", "method": {"name": "r²SCAN with spin–orbit coupling", "program": "dft", "known_error": "In our tests on 11 semiconductors with no atom heavier than tellurium, r²SCAN's split-off energies were typically 5% under the measured ones (in Carrier and Wei, arXiv:cond-mat/0403409), while its gaps are usually too narrow, and its spin splittings have had only one test against measurement (Sakano et al., arXiv:1205.3005)."}, "notes": ["The bands, and so the gap, were made self-consistent with spin–orbit coupling, with no atom moved.", "The crystal has an inversion, which with time reversal keeps every level twofold, so no band's spins are split.", "Coordinates of k are in the reciprocal axes of the conventional cell.", "The remaining notes are on the crystal's structure and ground state.", "The gap in r²SCAN is typically 20 to 30% too narrow, by our tests."], "structure": {"cell": {"a": 5.939, "c": 8.48}, "sites": [["Tl", "2a", 0, 0, 0], ["Ba", "4d", 0, 0.5, 0.25], ["Nb", "2b", 0, 0, 0.5], ["O", "4e", 0, 0, 0.2655], ["O", "8h", 0.2343, 0.2963, 0]], "relaxed_in": "r²SCAN", "starting_structure": "a calculated one from the Alexandria database"}, "values": {"r²SCAN_gap_without_the_coupling_eV": 2.59, "r²SCAN_gap_with_the_coupling_eV": 2.57, "valence_top_at": "zone-boundary point k = (0.5, 0, 0.5)", "conduction_bottom_at": "zone-boundary point k = (0.5, 0.5, 0)", "valence_spin_splitting_meV": 0, "valence_spin_splitting_coefficient_α_eV_Å": 0, "conduction_spin_splitting_meV": 0, "conduction_spin_splitting_coefficient_α_eV_Å": 0}, "ground_state": {"method": "r²SCAN", "program": "dft", "energy_above_hull_meV_per_atom": 0, "magnetic_order": "none"}, "notes_on_the_results": {"notes": ["Without the coupling, neither edge is a threefold level that lies clear of the other bands, so no split-off energy is given."]}, "run_times": {"this_property": ["r²SCAN+SOC single point with band energies (10 atoms, 4×4×4 k-mesh, with a search for the band edges over many further k-points): 8 s on 16 vCPUs (Intel Xeon)."]}}